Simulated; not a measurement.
{"formula": "CuCoF7", "space_group": "Imma", "property": "phonon spectrum", "method": {"name": "harmonic phonons by finite displacements in r²SCAN+U", "program": "The DFT code for the forces and phonopy 4.13 for the interpolation, with our own scripts for the force constants and sums", "known_error": "In our tests of r²SCAN on magnetic insulators, mostly with a U, the highest optical frequency at Γ, without any longitudinal shift, was typically 1% from the measured one and at worst 35% (17 crystals), and the entropy, which lacks the spins' part, up to 22% too low (4)."}, "notes": ["The force constants are from frozen waves at 6 distinct wavevectors, on a superlattice that is at least 12 Å across.", "Its magnetic state has less symmetry than its space group, as has any distortion that comes with it, which can split modes, and where it makes two kinds of one named point, the softer is listed.", "The LO–TO splitting is from Born charges and ε∞ found by perturbation theory with PBEsol+U, on the crystal as relaxed in PBEsol+U, with a U of 3.32 eV on Co and 7 eV on Cu, so the longitudinal modes and the highest frequency are less sure than the rest.", "The optical frequencies at Γ are without the shift of the longitudinal modes.", "The sums over the modes are given whether or not the crystal survives to each temperature, and leave out anharmonicity, thermal expansion and the spins' part.", "An instability between the calculated wavevectors could be missed, as could a weak one to a uniform strain.", "The Debye temperature is that of a Debye spectrum with the same mean frequency, and can lie far from the usual one, which rests on the sound waves.", "The dispersion's lines are in the reciprocal axes of the conventional cell, and run from Γ up to the wave that doubles the primitive cell. A point with * is interpolated, which is least sure for the lowest branches, and can make a real mode imaginary. At ζ = 0 the longitudinal modes have their shift for that direction. The moments make some equivalent directions unlike. Each line is only one of those, and its indices don't say which.", "Wavevectors q are in the reciprocal axes of the conventional cell. After ≡ comes the shortest equivalent one.", "The remaining notes are on the crystal's structure and ground state.", "r²SCAN+U can choose the wrong magnetic order, or give one to a crystal that really has none."], "caution": "The crystal's structure or ground state is in some doubt; see the notes after the results.", "structure": {"cell": {"a": 7.092, "b": 10.502, "c": 6.212}, "sites": [["Cu", "4c", 0.25, 0.25, 0.25], ["Co", "4a", 0, 0, 0], ["F", "4e", 0, 0.25, 0.3501], ["F", "8h", 0, 0.0356, 0.7363], ["F", "16j", 0.1943, 0.1245, 0.0434]], "relaxed_in": "r²SCAN+U (U = 2.3 eV on Co)", "starting_structure": "a guess, made by putting other elements into another crystal's structure, and relaxing or resizing it with learned potentials"}, "values": {"has_imaginary_modes": false, "highest_frequency_cm-1": 815, "optical_frequencies_at_gamma_cm-1": [53, 96, 105, 112, 120, 138, 143, 146, 158, 160, 168, 180, 186, 188, 210, 214, 221, 222, 223, 230, 232, 251, 251, 269, 272, 279, 281, 310, 313, 318, 325, 341, 368, 386, 391, 404, 422, 424, 429, 493, 495, 498, 511, 513, 534, 538, 545, 642, 643, 796, 802], "highest_longitudinal_frequency_at_gamma_cm-1": 807, "frequencies_at_zone_boundary_cm-1": {"q = (0, 1/2, 1/2)": [29, 53, 63, 84, 88, 95, 107, 120, 126, 134, 147, 151, 160, 169, 174, 175, 196, 208, 212, 216, 224, 225, 235, 246, 256, 262, 274, 276, 286, 298, 304, 310, 316, 326, 344, 348, 367, 388, 395, 406, 424, 430, 478, 495, 498, 512, 542, 545, 559, 559, 642, 642, 812, 812], "q = (0, 0, 1) ≡ (0, 1, 0)": [31, 58, 88, 93, 95, 98, 108, 115, 132, 136, 145, 146, 151, 162, 167, 170, 202, 207, 208, 221, 226, 232, 238, 254, 265, 272, 274, 277, 288, 291, 301, 316, 325, 332, 337, 350, 351, 362, 378, 405, 423, 429, 473, 484, 487, 539, 556, 561, 569, 573, 642, 645, 794, 805], "q = (1/2, 0, 1/2)": [42, 57, 59, 66, 87, 108, 124, 125, 134, 140, 142, 144, 152, 160, 174, 179, 204, 206, 209, 221, 224, 233, 239, 246, 265, 268, 274, 278, 291, 292, 308, 319, 320, 323, 337, 343, 361, 366, 399, 399, 429, 445, 480, 496, 504, 519, 522, 542, 572, 586, 641, 642, 808, 812], "q = (1/2, 1/2, 0)": [58, 58, 70, 70, 93, 93, 106, 106, 137, 137, 150, 150, 160, 160, 179, 179, 202, 202, 212, 212, 225, 225, 251, 251, 265, 265, 272, 272, 292, 292, 315, 315, 328, 328, 344, 344, 354, 354, 406, 406, 427, 427, 488, 488, 505, 505, 549, 549, 580, 580, 643, 643, 799, 799]}, "dispersion_cm-1": {"(ζ, 0, 0)": {"ζ = 0": [0, 0, 0, 53, 96, 105, 113, 120, 138, 143, 145, 158, 160, 168, 180, 186, 188, 210, 215, 221, 222, 223, 230, 236, 251, 251, 272, 279, 281, 284, 310, 313, 318, 325, 341, 368, 386, 395, 404, 422, 429, 429, 495, 496, 498, 513, 534, 538, 540, 578, 642, 643, 796, 803], "ζ = 1/2*": [46, 56, 72, 75, 77, 107, 112, 115, 120, 140, 153, 154, 162, 163, 171, 179, 199, 204, 205, 218, 228, 229, 247, 256, 258, 268, 269, 278, 286, 292, 312, 316, 323, 326, 338, 346, 351, 376, 392, 405, 427, 448, 483, 486, 494, 507, 546, 557, 579, 584, 643, 644, 799, 800], "ζ = 1": [31, 58, 88, 93, 95, 98, 108, 115, 132, 136, 145, 146, 151, 162, 167, 170, 202, 207, 208, 221, 226, 232, 238, 254, 265, 272, 274, 277, 288, 291, 301, 316, 325, 332, 337, 350, 351, 362, 378, 405, 423, 429, 473, 484, 487, 539, 556, 561, 569, 573, 642, 645, 794, 805]}, "(0, ζ, 0)": {"ζ = 0": [0, 0, 0, 53, 96, 105, 113, 120, 138, 143, 145, 158, 160, 168, 180, 186, 188, 210, 217, 221, 222, 223, 230, 232, 251, 258, 269, 272, 279, 281, 310, 318, 320, 325, 341, 368, 386, 392, 404, 422, 424, 429, 495, 498, 507, 513, 534, 538, 545, 551, 642, 643, 796, 802], "ζ = 1/2*": [34, 49, 61, 80, 84, 104, 118, 119, 124, 134, 140, 157, 160, 163, 168, 179, 202, 210, 213, 217, 222, 225, 236, 252, 258, 265, 274, 276, 277, 297, 305, 314, 316, 325, 341, 363, 370, 377, 378, 411, 426, 442, 481, 486, 496, 537, 540, 549, 559, 560, 642, 644, 795, 804], "ζ = 1": [31, 58, 88, 93, 95, 98, 108, 115, 132, 136, 145, 146, 151, 162, 167, 170, 202, 207, 208, 221, 226, 232, 238, 254, 265, 272, 274, 277, 288, 291, 301, 316, 325, 332, 337, 350, 351, 362, 378, 405, 423, 429, 473, 484, 487, 539, 556, 561, 569, 573, 642, 645, 794, 805]}, "(0, 0, ζ)": {"ζ = 0": [0, 0, 0, 53, 96, 105, 112, 120, 138, 143, 145, 159, 160, 168, 180, 186, 188, 210, 214, 221, 222, 223, 232, 235, 251, 257, 269, 274, 279, 281, 310, 313, 320, 325, 341, 368, 386, 391, 406, 422, 424, 432, 493, 495, 508, 511, 534, 538, 545, 551, 642, 643, 802, 807], "ζ = 1/2*": [44, 45, 60, 69, 100, 102, 102, 109, 122, 141, 153, 154, 158, 163, 171, 181, 192, 208, 219, 220, 224, 228, 236, 244, 261, 265, 267, 278, 279, 281, 311, 315, 317, 324, 341, 359, 370, 378, 383, 408, 430, 439, 481, 487, 496, 535, 539, 539, 549, 561, 641, 643, 809, 815], "ζ = 1": [31, 58, 88, 93, 95, 98, 108, 115, 132, 136, 145, 146, 151, 162, 167, 170, 202, 207, 208, 221, 226, 232, 238, 254, 265, 272, 274, 277, 288, 291, 301, 316, 325, 332, 337, 350, 351, 362, 378, 405, 423, 429, 473, 484, 487, 539, 556, 561, 569, 573, 642, 645, 794, 805]}}, "density_of_states": {"bin_width_cm-1": 50, "percent_of_modes": [2, 8, 10, 10, 13, 12, 10, 6, 6, 5, 5, 5, 4, 0, 0, 1, 3]}, "mean_frequency_cm-1": 311, "mean_frequency_by_element_cm-1": {"Cu": 281, "Co": 323, "F": 313}, "debye_temperature_of_the_mean_frequency_K": 596, "widest_gap_cm-1": 149, "branch_groups": [{"branches": 42, "range_cm-1": [0, 449], "kinetic_energy_percent": {"F": 76, "Cu": 12, "Co": 12}}, {"branches": 8, "range_cm-1": [473, 587], "kinetic_energy_percent": {"F": 86}}, {"branches": 2, "range_cm-1": [641, 645], "kinetic_energy_percent": {"F": 100}}, {"branches": 2, "range_cm-1": [794, 815], "kinetic_energy_percent": {"F": 61, "Co": 39}}], "zero_point_energy_meV_per_atom": 57.8, "vibrational_free_energy_meV_per_atom": {"50 K": 57, "100 K": 55, "200 K": 44, "298 K": 25, "600 K": -72, "1000 K": -258}, "vibrational_entropy_J_per_K_mol_atoms": {"50 K": 1.9, "100 K": 6.2, "200 K": 15.2, "298 K": 22.6, "600 K": 38.1, "1000 K": 50.4}, "isochoric_heat_capacity_J_per_K_mol_atoms": {"50 K": 3.6, "100 K": 9.3, "200 K": 16.7, "298 K": 20.2, "600 K": 23.5, "1000 K": 24.4}, "isochoric_specific_heat_at_298_K_J_per_g_K": 0.711, "mean_on_site_force_constant_N_per_m": {"Cu": 379, "Co": 543, "F": 147}, "rms_displacement_along_one_axis_at_298_K_Å": {"Cu": 0.096, "Co": 0.102, "F": 0.137}, "rms_displacement_along_one_axis_at_0_K_Å": {"Cu": 0.039, "Co": 0.042, "F": 0.067}, "rms_displacement_by_axis_at_298_K_Å": {"Cu": {"a": 0.072, "b": 0.078, "c": 0.129}, "Co": {"a": 0.09, "b": 0.09, "c": 0.123}, "F": {"a": 0.123, "b": 0.136, "c": 0.151}}}, "ground_state": {"method": "r²SCAN+U", "program": "dft", "energy_above_hull_meV_per_atom": 21, "magnetic_order": "antiferromagnetic"}, "notes_on_the_results": {"notes": ["The zone's boundary is listed only where a wave doubles the cell. The softest mode there has 59% of its kinetic energy on F, 29% on Cu and 12% on Co.", "The forces are those of its calculated antiferromagnetic order at 0 K.", "The remaining notes are on the crystal's structure and ground state.", "In its magnetic order, a distortion strains the crystal by up to 0.7% and shifts atoms by up to 0.02 Å, which is averaged out in the structure that is given.", "The crystal has moments on Cu, which has no U, and in our tests on such compounds the gap in r²SCAN+U was typically a third of HSE06's."]}, "run_times": {"this_property": ["r²SCAN+U single point, 137 runs (spin-polarised): from 17 s (18 atoms, 128 k-points) to 2.9 min (36 atoms, 64 k-points) on 16 vCPUs, summing to 2.2 h.", "PBEsol+U single point, 4 runs (18 atoms, spin-polarised): from 10 s (24 k-points, light settings) to 19 s (48 k-points) on 4 vCPUs (Intel Xeon), summing to 61 s.", "PBEsol+U single point, 2 runs (18 atoms, spin-polarised): 22 s (144 k-points) and 37 s (192 k-points) on 16 vCPUs.", "PBEsol+U search for the lowest filling of the orbitals, 2 runs (18 atoms, spin-polarised, light settings): 21 s (16 k-points) and 30 s (12 k-points) on 4 vCPUs (Intel Xeon).", "PBEsol+U relaxation, 2 runs (18 atoms, spin-polarised): 12 s (75 k-points, 2 steps) and 70 s (72 k-points, 22 steps) on 16 vCPUs.", "PBEsol+U single point with band energies, 4 runs (18 atoms, 144 k-points, spin-polarised): from 13 s (bands at 8 k-points) to 33 s (bands at 260 k-points) on 16 vCPUs (AMD EPYC), summing to 88 s.", "PBEsol+U DFPT permittivity and Born charges with their ground state (18 atoms, 105 k-points, further k-points of its own for the field's response, spin-polarised): 3.5 min on 16 vCPUs (Intel Xeon).", "phonopy, phonon spectrum and thermal properties from given force constants (18 atoms): 11 s on 4 vCPUs (AMD EPYC).", "phonopy, phonon density of states from given force constants (18 atoms): 7 s on 4 vCPUs (AMD EPYC).", "phonopy, phonon dispersion from given force constants (18 atoms): 2 s on 4 vCPUs (AMD EPYC).", "Together these used 37 vCPU-hours."]}}